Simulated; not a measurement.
{"material": "amorphous As₃₃Se₆₇", "family": "infrared chalcogenide glasses", "design": {"base": "Se", "second": "As", "second_percent": 33, "third": null, "third_percent": 0, "fourth": null, "fourth_percent": 0}, "nominal_atomic_percent": {"As": 33.0, "Se": 67.0}, "method": "One cell of this glass, which learned potentials quenched from the melt and DFT then relaxed. One cell's values scatter about the glass's. The melts were cooled under a load, which was chosen to bring six trial glasses near their measured densities. So fast a quench leaves more disorder than a real glass has, and the composition may really crystallise or unmix. VASP then calculated the cells in r²SCAN+rVV10 at one k-point, without spin. A cell counts as relaxed if no force is over 0.15 eV/Å. A learned potential proposes how the ions follow a strain or a field, and directions in which it slides are pinned. That can leave one cell's modulus a fifth too high. The moduli are Voigt's averages, an upper bound. Neighbours are counted within 0.4 Å of the sum of their covalent radii but not across four-membered rings, and their means are over the atoms. The mean bond length averages each kind of bond's median. The formation energy is from the elements' crystals and molecules, whose runs had their own cutoff and k-meshes, with no correction. The electrons' responses are plain r²SCAN's. The spectrum is of independent electrons on a finer mesh, with the empty bands raised by HSE06's shift. Tauc's line is fitted where α is 100,000 to 400,000 per cm. The index is at 1550 nm, from that spectrum alone. The index leaves out the defects' absorption, below the Tauc gap or under 0.25 eV in r²SCAN. A nearly gapless cell's index can be a fifth from the others'.", "check_against_measurements": {"summary": "Against measurements on chalcogenide films and glasses, this method's mean error, and its root-mean-square error in a change, were: density 3% low and 4% (32 cases, and 1 with no value); Young's modulus 14% low and 20% (32 cases); index 7% high and 11% (18 cases); dielectric constant κ 4% high and 24% (8 cases, and 2 with no value); Tauc gap 22% low and 29% (27 cases). Over amorphous materials of all sorts, they were 1% high and 2% for 50 bond lengths, and 1% high and 13% for 53 coordination numbers. Between like materials the Tauc gap did no better than predicting no change. There were too few cases to judge dielectric constant κ. No formation energy or thermal conductivity was compared.", "properties": {"density": {"bar": "met", "least_change_taken_as_resolved": "10%"}, "Young's modulus": {"bar": "missed, with an error in a change of 20%, against a bar of 13% and 44% for predicting no change", "least_change_taken_as_resolved": "22%"}, "refractive index": {"bar": "missed, with an error in a change of 11%, against a bar of 3.5% and 22% for predicting no change", "least_change_taken_as_resolved": "13%"}, "mean bond length": {"bar": "missed, with an error in a change of 2.7% among films, against a bar of 2% and 22% for predicting no change", "least_change_taken_as_resolved": "4%"}, "mean coordination number": {"bar": "missed, with an error in a change of 13% (15% among films), against a bar of 10% and 69% for predicting no change", "least_change_taken_as_resolved": "17%"}}, "failed": {"Tauc gap, between like materials": "an error in a change of 29%, against a bar of 9% and 24% for predicting no change"}}, "atoms_in_the_cell": {"As": 34, "Se": 69}, "density_g_per_cm3": 4.378, "youngs_modulus_gpa": 15.483, "mean_coordination": 2.33, "mean_bond_length_angstrom": 2.415, "formation_energy_ev_per_atom": -0.027, "static_dielectric_constant": 9.521, "refractive_index": 2.758, "tauc_gap_ev": 1.675, "bulk_modulus_gpa": 13.031, "shear_modulus_gpa": 5.946, "electronic_dielectric_constant": 7.412, "hse06_gap_between_levels_at_gamma_ev": 1.875, "failures": [], "structure_from_the_learned_potential": {"cubic_cell_side_angstrom": 14.45, "positions_angstrom": {"As": [[10.191, 2.719, 11.784], [13.729, 9.3, 4.742], [5.689, 6.276, 8.232], [11.304, 13.876, 1.232], [0.605, 6.424, 3.444], [6.69, 2.402, 11.176], [11.167, 10.764, 13.442], [4.288, 0.467, 8.981], [3.135, 3.784, 6.907], [2.831, 2.648, 13.495], [10.861, 13.627, 5.581], [13.896, 11.577, 1.767], [2.003, 6.861, 0.065], [11.759, 2.596, 5.443], [6.405, 9.608, 4.549], [3.96, 10.735, 6.937], [4.076, 0.43, 1.059], [10.14, 10.432, 7.956], [9.21, 4.374, 0.196], [14.192, 3.957, 13.541], [0.537, 2.087, 8.604], [7.647, 5.991, 11.885], [4.706, 11.082, 0.97], [12.062, 3.004, 1.651], [1.383, 12.803, 9.721], [4.295, 7.471, 11.486], [14.248, 9.463, 12.406], [6.713, 12.583, 5.997], [7.345, 9.379, 10.484], [8.028, 1.06, 6.994], [5.848, 4.427, 14.032], [13.544, 0.649, 11.693], [9.687, 4.988, 6.548], [12.247, 7.177, 10.457]], "Se": [[6.597, 4.162, 7.453], [7.479, 0.109, 4.819], [1.646, 4.299, 12.128], [4.538, 2.416, 4.119], [5.656, 11.334, 13.147], [0.95, 4.301, 7.697], [6.333, 12.233, 2.26], [4.689, 5.401, 10.294], [3.89, 6.074, 6.658], [7.874, 11.902, 13.345], [6.223, 7.626, 12.964], [8.969, 9.803, 13.796], [6.392, 14.249, 1.055], [8.714, 1.102, 10.8], [12.065, 4.614, 6.745], [2.406, 1.687, 10.067], [11.66, 10.549, 2.209], [12.784, 7.937, 8.232], [9.464, 3.195, 4.91], [5.287, 0.467, 11.17], [7.029, 13.6, 8.164], [13.29, 3.304, 3.645], [3.572, 0.418, 3.393], [9.557, 6.364, 13.307], [6.36, 8.415, 2.453], [6.826, 2.25, 13.575], [0.813, 10.804, 3.556], [13.115, 7.821, 2.955], [13.39, 13.848, 2.438], [7.733, 10.175, 8.212], [9.854, 11.403, 5.762], [8.691, 4.022, 8.551], [5.008, 9.102, 9.856], [2.578, 3.637, 4.577], [14.4, 0.075, 5.376], [10.151, 12.298, 2.662], [11.429, 3.24, 9.775], [1.608, 9.229, 13.927], [3.774, 12.61, 9.561], [11.25, 10.602, 11.017], [3.826, 3.978, 0.801], [8.706, 8.311, 2.4], [10.294, 0.446, 7.561], [12.974, 4.805, 10.59], [0.918, 7.693, 5.499], [14.214, 6.029, 0.405], [1.529, 0.546, 7.027], [7.823, 8.012, 5.866], [2.502, 7.447, 2.337], [1.073, 10.468, 9.167], [14.013, 13.143, 13.025], [4.156, 9.074, 5.106], [1.537, 10.939, 6.904], [12.632, 13.916, 9.775], [10.303, 1.388, 2.242], [1.703, 12.713, 12.124], [4.301, 12.763, 5.71], [10.696, 12.819, 10.524], [0.109, 7.465, 11.063], [8.799, 6.71, 4.12], [8.416, 7.268, 9.997], [13.026, 12.771, 6.224], [10.698, 8.183, 7.153], [12.328, 8.684, 13.701], [2.981, 12.746, 0.899], [0.885, 2.237, 0.399], [10.81, 5.064, 1.846], [7.211, 4.829, 1.509], [11.622, 1.193, 13.008]]}}, "structure_relaxed_by_dft": {"cubic_cell_side_angstrom": 14.475, "positions_angstrom": {"As": [[10.227, 2.678, 11.847], [13.865, 9.381, 4.748], [5.81, 6.371, 8.213], [11.275, 13.834, 1.313], [0.676, 6.48, 3.462], [6.633, 2.388, 11.268], [11.164, 10.749, 13.475], [4.251, 0.495, 9.064], [3.253, 3.867, 6.782], [2.764, 2.688, 13.481], [10.97, 13.647, 5.696], [13.926, 11.647, 1.793], [1.904, 6.841, 14.474], [11.752, 2.418, 5.326], [6.49, 9.771, 4.471], [3.94, 10.784, 6.824], [3.824, 0.375, 0.951], [10.435, 10.379, 7.991], [9.115, 4.401, 0.252], [14.12, 3.946, 13.546], [0.611, 2.154, 8.496], [7.719, 5.975, 11.885], [4.688, 11.09, 1.122], [11.996, 2.972, 1.595], [1.303, 12.885, 9.656], [4.432, 7.664, 11.435], [14.202, 9.444, 12.349], [6.707, 12.642, 6.24], [7.647, 9.387, 10.614], [8.123, 1.141, 6.983], [5.729, 4.505, 14.063], [13.493, 0.561, 11.779], [9.807, 4.892, 6.653], [12.257, 7.127, 10.324]], "Se": [[6.707, 4.237, 7.488], [7.64, 14.447, 4.894], [1.531, 4.318, 12.122], [4.43, 2.162, 4.08], [5.699, 11.353, 13.331], [1.097, 4.383, 7.703], [6.108, 12.464, 2.427], [4.738, 5.554, 10.25], [4.066, 6.137, 6.548], [7.898, 11.92, 13.672], [6.35, 7.666, 12.946], [8.998, 9.799, 14.004], [6.181, 14.352, 1.037], [8.65, 1.055, 11.016], [12.171, 4.357, 6.738], [2.349, 1.698, 10.106], [11.684, 10.575, 2.227], [12.795, 7.644, 8.027], [9.457, 3.158, 4.937], [5.236, 0.451, 11.26], [7.068, 13.811, 8.315], [13.271, 3.266, 3.56], [3.249, 0.314, 3.281], [9.583, 6.358, 13.387], [6.527, 8.586, 2.358], [6.692, 2.31, 13.672], [0.9, 10.909, 3.551], [13.235, 7.882, 2.953], [13.393, 13.897, 2.482], [8.056, 10.363, 8.423], [9.982, 11.425, 5.849], [8.768, 3.925, 8.659], [5.288, 9.286, 9.888], [2.712, 3.74, 4.437], [0.003, 0.106, 5.366], [10.185, 12.283, 2.815], [11.526, 3.078, 9.827], [1.526, 9.212, 13.869], [3.704, 12.646, 9.587], [11.121, 10.53, 11.05], [3.694, 4.04, 0.794], [8.837, 8.223, 2.48], [10.361, 0.475, 7.66], [12.98, 4.772, 10.584], [1.078, 7.804, 5.468], [14.149, 5.993, 0.422], [1.665, 0.659, 6.903], [7.798, 8.164, 5.87], [2.52, 7.482, 2.238], [0.991, 10.548, 9.075], [14.024, 13.09, 13.105], [4.16, 9.325, 4.84], [1.49, 11.004, 6.82], [12.696, 13.766, 9.828], [10.26, 1.357, 2.249], [1.656, 12.768, 12.054], [4.331, 12.942, 5.848], [10.674, 12.751, 10.447], [0.071, 7.437, 11.014], [8.614, 6.655, 4.229], [8.504, 7.214, 9.972], [13.162, 12.83, 6.313], [10.694, 8.123, 7.062], [12.327, 8.65, 13.693], [2.864, 12.645, 0.768], [0.821, 2.201, 0.335], [10.714, 4.999, 1.932], [7.105, 4.951, 1.509], [11.498, 0.979, 13.03]]}}, "run_times": ["melt and quench on a learned NEP in LAMMPS, and an anneal on PET-MAD-S 1.6, 6 runs (97 to 103 atoms): 703 to 1,156 s each on 4 vCPUs (AMD EPYC, Intel Xeon).", "r²SCAN+rVV10 relaxation in VASP, 6 runs (97 to 103 atoms): 411 to 2,178 s each on 16 vCPUs (AMD EPYC, Intel Xeon).", "r²SCAN response to a field in VASP, 3 runs (97 to 103 atoms): 2,157 to 2,661 s each on 16 vCPUs (AMD EPYC).", "r²SCAN+rVV10 force constants in VASP, 3 runs (97 to 103 atoms): 577 to 978 s each on 16 vCPUs (AMD EPYC, Intel Xeon).", "r²SCAN+rVV10 elastic constants in VASP, 6 runs (97 to 103 atoms): 636 to 1,660 s each on 16 vCPUs (AMD EPYC, Intel Xeon).", "HSE06 levels in VASP, 4 runs (97 to 103 atoms): 193 to 288 s each on 16 vCPUs (AMD EPYC).", "r²SCAN optical spectrum in VASP, 4 runs (97 to 103 atoms): 385 to 780 s each on 16 vCPUs (AMD EPYC, Intel Xeon).", "r²SCAN response to a field in VASP, with no result: 65 s on 16 vCPUs (Intel Xeon)."]}